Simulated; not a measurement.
{"material": "amorphous SiO₂/largely crystalline HfO₂ with an oxide layer of 75% Lu and 25% Be", "family": "dipole layers between amorphous silica and largely crystalline hafnia", "design": {"dopant": "Lu", "codopant": "Be", "share": 25}, "added_cations_1e14_per_cm2": {"Be": 1.81, "Lu": 5.44}, "method": "Learned potentials made this structure. NEP89 quenched the two films, and PET-MAD relaxed them, and then, with every mass set to 25 u, melted the middle of the stack at 5000 K, held it at 3200 K for 4.5 ps, cooled it to 1400 K in 9 ps and then to 100 K, and relaxed it. r²SCAN at 500 eV (PAW, Γ point, dipole correction) then relaxed it for up to 12 steps, towards 0.12 eV/Å. Atoms tagged 0 stayed where the potentials put them, and those tagged 2 moved as one body. The undoped stacks' and crystalline oxides' values were calculated beforehand in the DFT code, with the same PAW files. A threshold shift is the vacuum step of a blank, which is the same stack with a layer of HfO₂, less this stack's.", "check_against_measurements": "This method missed its check: for six elements, differences between mean shifts were 0.32 V off, where 0.25 was allowed and predicting no change gives 0.44. That supports a large change's direction, and not its size. The other quantities are unchecked. No measured shift was compared for Be. No measured shift was compared for Lu.", "limits": "There is no silicon channel, gate metal or fixed charge, and the layer was put at the interface by hand. The potentials have no explicit long-range electrostatics. PET-MAD's energies favour large dipoles more than r²SCAN's do, so it probably exaggerates differences between layers. The slab's free faces can set its gap. The melt's height is fixed by an assumed volume for each oxide, which the added thickness mostly repeats.", "note": "This is one small glass. Its step scatters from glass to glass by 0.6 to 1.2 V, depending on the layer, so only the mean of many is a prediction. A state's shares are as the DFT code divides it among the atoms, and another division would give other shares.", "zero_of_the_shifts": "The blank only adds HfO₂ to HfO₂, which should shift nothing, yet its vacuum step lies 0.26 ± 0.05 V from that of the stack with no layer, for an unknown cause. So the zero of these shifts is unsure by about that much, and those from the blank were mostly more negative than the measured ones. This layer's mean shift is negative from the blank and positive from the stack with no layer, so the calculation doesn't show which way it moves a threshold.", "threshold_shift_of_all_cells_V": {"mean": -0.246, "standard_error": 0.077, "cells": 128, "mean_from_the_stack_with_no_layer": 0.019}, "r2SCAN": {"vacuum_step_hafnia_less_silica_eV": -0.588, "slab_gap_eV": 4.2, "highest_filled_state_shares": {"O": 0.93, "Si": 0.0, "Hf": 0.04, "Lu": 0.02, "Be": 0.0}, "lowest_empty_state_shares": {"O": 0.39, "Si": 0.0, "Hf": 0.61, "Lu": 0.0, "Be": 0.0}, "threshold_shift_V": -0.557, "largest_force_left_eV_per_angstrom": 0.109, "dopants": {"Be": {"effective_coordination_number": 2.98, "oxygen_bond_angstrom": 1.529, "share_of_its_oxygens_on_Si": 1.0, "share_of_its_oxygens_on_Hf": 0.0}, "Lu": {"effective_coordination_number": 4.95, "oxygen_bond_angstrom": 2.18, "share_of_its_oxygens_on_Si": 0.54, "share_of_its_oxygens_on_Hf": 0.54}}, "Si_O_Si_bridges": 39, "oxygens_on_one_Si": 18, "O_O_bonds": 0}, "structure_from_the_learned_potentials": {"cell_angstrom": [10.5, 10.5, 29.0], "elements": "O O O O O O O O O Si O O Si Si O Si Si Si O O O O O O O Si O O O O O Si O O O O O O O O O O Si Si Si O Si O O O Si O O O Si Si O O Si Si Si O Si O Si Si O O Si O Si Si O Hf O O Hf Hf Hf O O Hf Hf O O O O Hf O O O O Hf Hf Hf Hf Hf O O O O Hf Hf O O O Hf O Hf O O O Hf Hf O O Hf O O Hf O Hf O O O Hf Hf O O O O O O Hf O O O O O O O O O O O O Lu Lu O Be Lu Lu O O O Lu O O O O Be O Lu", "tags": "0110111011010100010100100010011100100001110011011111110100010000010011112111221212211112112211111122211222221222112122222212122111112212221211111111111111111111111", "positions_angstrom": [[2.528, 2.356, 7.972], [3.334, 9.347, 9.812], [9.862, 1.069, 10.435], [9.384, 2.866, 5.699], [3.881, 3.246, 13.014], [10.456, 3.028, 12.396], [7.052, 8.354, 15.965], [5.701, 1.542, 8.357], [8.507, 9.596, 10.77], [2.131, 8.308, 9.989], [9.777, 0.232, 5.968], [2.343, 7.466, 11.379], [1.121, 2.605, 8.746], [0.723, 10.319, 13.582], [4.651, 5.591, 5.429], [5.046, 5.304, 8.583], [5.757, 1.38, 6.744], [9.806, 10.001, 9.96], [10.267, 6.33, 7.784], [9.647, 10.243, 13.474], [6.161, 8.542, 8.086], [0.676, 4.146, 8.589], [2.27, 6.46, 13.886], [8.3, 8.687, 6.417], [2.06, 7.514, 8.57], [2.782, 2.344, 6.353], [4.567, 2.005, 10.727], [6.246, 7.569, 5.643], [6.214, 5.723, 7.551], [8.48, 7.35, 11.845], [0.76, 9.271, 10.232], [8.183, 6.13, 10.799], [2.756, 3.814, 5.665], [6.211, 10.37, 6.27], [7.13, 2.348, 10.658], [10.495, 1.789, 7.904], [9.468, 9.701, 8.423], [2.093, 6.323, 6.26], [4.251, 1.66, 6.131], [6.177, 8.523, 10.881], [1.5, 2.246, 10.285], [7.476, 6.808, 9.518], [6.706, 8.83, 6.589], [8.045, 3.649, 6.285], [7.582, 8.721, 11.729], [3.853, 0.521, 12.613], [3.29, 5.213, 6.248], [8.594, 5.556, 14.126], [1.224, 0.711, 12.227], [4.865, 6.64, 9.498], [4.62, 1.96, 12.464], [5.533, 4.011, 9.389], [7.214, 9.4, 13.146], [7.223, 5.202, 11.694], [1.117, 7.121, 7.298], [8.068, 1.691, 16.267], [1.428, 1.684, 5.704], [7.371, 4.934, 5.457], [9.78, 4.975, 8.55], [0.336, 1.851, 11.456], [6.162, 5.963, 5.946], [6.855, 2.518, 6.308], [9.676, 9.382, 6.852], [8.59, 4.231, 7.725], [10.389, 1.69, 6.272], [6.114, 7.703, 9.471], [3.717, 4.89, 7.778], [0.492, 8.458, 6.607], [7.34, 4.902, 13.304], [9.39, 5.293, 10.101], [5.845, 2.46, 9.73], [2.585, 7.823, 12.994], [3.56, 8.993, 23.571], [1.682, 6.235, 15.962], [8.977, 8.252, 17.834], [8.447, 0.62, 17.537], [1.811, 2.592, 23.141], [1.812, 7.842, 23.138], [0.036, 3.821, 17.608], [7.063, 6.552, 23.507], [3.356, 5.06, 15.91], [3.56, 5.178, 22.04], [5.311, 7.841, 23.139], [1.185, 0.592, 14.89], [8.62, 5.571, 17.615], [1.627, 5.17, 17.928], [7.161, 5.422, 19.898], [0.065, 10.428, 22.04], [0.119, 7.783, 15.832], [3.531, 5.182, 19.86], [0.059, 3.743, 23.564], [5.31, 9.308, 21.751], [1.816, 1.001, 19.422], [5.178, 1.104, 19.275], [5.258, 6.703, 19.458], [0.447, 8.757, 17.589], [6.959, 4.176, 18.128], [3.306, 1.903, 18.24], [0.062, 6.554, 23.507], [3.563, 1.303, 23.513], [1.812, 4.057, 21.749], [7.14, 9.326, 17.644], [2.473, 1.185, 16.275], [8.814, 9.312, 21.747], [1.814, 1.33, 21.559], [8.815, 6.583, 21.553], [8.811, 2.59, 23.134], [0.062, 8.995, 23.565], [8.956, 1.362, 19.453], [7.058, 3.741, 23.56], [5.308, 1.329, 21.553], [7.062, 1.302, 23.504], [8.907, 6.686, 19.377], [1.962, 6.615, 19.412], [5.311, 6.58, 21.556], [7.848, 3.333, 13.266], [5.31, 2.591, 23.134], [8.811, 4.06, 21.746], [8.817, 1.332, 21.551], [0.061, 5.177, 22.039], [1.814, 6.579, 21.556], [7.062, 10.425, 22.038], [10.495, 0.07, 19.881], [3.561, 3.744, 23.567], [3.618, 7.738, 19.51], [7.06, 5.177, 22.039], [3.561, 10.426, 22.044], [10.406, 5.382, 19.864], [7.148, 0.424, 19.861], [9.45, 2.581, 16.049], [5.536, 3.038, 18.95], [3.56, 0.116, 20.005], [1.814, 9.306, 21.747], [8.813, 7.844, 23.135], [6.795, 7.946, 19.092], [3.561, 6.552, 23.511], [0.062, 1.302, 23.511], [5.309, 4.058, 21.744], [0.308, 7.837, 19.38], [7.062, 8.993, 23.564], [1.517, 10.474, 17.644], [5.391, 5.482, 17.832], [4.099, 0.648, 15.398], [1.463, 8.919, 13.364], [0.114, 5.043, 15.773], [7.654, 0.654, 15.1], [9.785, 3.719, 14.267], [3.604, 4.085, 17.919], [6.008, 5.306, 14.049], [7.194, 2.372, 12.204], [5.19, 9.989, 14.068], [4.009, 5.078, 13.972], [0.517, 2.473, 19.044], [2.062, 7.578, 17.444], [6.088, 1.564, 12.938], [2.946, 0.564, 10.75], [6.962, 2.825, 16.598], [1.622, 2.962, 16.565], [5.538, 10.455, 17.75], [4.063, 8.273, 13.431], [8.243, 10.284, 13.987], [8.672, 3.169, 18.711], [8.656, 6.92, 15.875]]}, "structure_after_r2SCAN": {"cell_angstrom": [10.5, 10.5, 29.0], "elements": "O O O O O O O O O Si O O Si Si O Si Si Si O O O O O O O Si O O O O O Si O O O O O O O O O O Si Si Si O Si O O O Si O O O Si Si O O Si Si Si O Si O Si Si O O Si O Si Si O Hf O O Hf Hf Hf O O Hf Hf O O O O Hf O O O O Hf Hf Hf Hf Hf O O O O Hf Hf O O O Hf O Hf O O O Hf Hf O O Hf O O Hf O Hf O O O Hf Hf O O O O O O Hf O O O O O O O O O O O O Lu Lu O Be Lu Lu O O O Lu O O O O Be O Lu", "tags": "0110111011010100010100100010011100100001110011011111110100010000010011112111221212211112112211111122211222221222112122222212122111112212221211111111111111111111111", "positions_angstrom": [[2.528, 2.356, 7.972], [3.432, 9.232, 9.86], [9.816, 1.033, 10.418], [9.384, 2.866, 5.699], [3.888, 3.21, 12.949], [10.496, 2.961, 12.376], [7.108, 7.92, 15.965], [5.701, 1.542, 8.357], [8.616, 9.422, 10.782], [2.173, 8.258, 10.002], [9.777, 0.232, 5.968], [2.277, 7.395, 11.383], [1.121, 2.605, 8.746], [0.673, 10.234, 13.49], [4.651, 5.591, 5.429], [5.046, 5.304, 8.583], [5.757, 1.38, 6.744], [9.843, 9.964, 9.954], [10.267, 6.33, 7.784], [9.601, 10.184, 13.347], [6.161, 8.542, 8.086], [0.676, 4.146, 8.589], [2.269, 6.372, 13.903], [8.3, 8.687, 6.417], [2.06, 7.514, 8.57], [2.782, 2.344, 6.353], [4.528, 1.969, 10.694], [6.246, 7.569, 5.643], [6.214, 5.723, 7.551], [8.419, 7.195, 11.866], [0.856, 9.323, 10.161], [8.143, 6.004, 10.796], [2.756, 3.814, 5.665], [6.211, 10.37, 6.27], [7.101, 2.249, 10.641], [10.495, 1.789, 7.904], [9.468, 9.701, 8.423], [2.093, 6.323, 6.26], [4.251, 1.66, 6.131], [6.206, 8.509, 10.831], [1.478, 2.206, 10.266], [7.434, 6.712, 9.527], [6.706, 8.83, 6.589], [8.045, 3.649, 6.285], [7.602, 8.597, 11.692], [3.779, 0.471, 12.57], [3.29, 5.213, 6.248], [8.698, 5.276, 14.049], [1.196, 0.603, 12.146], [4.844, 6.634, 9.492], [4.569, 1.89, 12.424], [5.53, 4.003, 9.39], [7.189, 9.237, 13.096], [7.246, 4.992, 11.66], [1.117, 7.121, 7.298], [8.063, 1.279, 16.221], [1.428, 1.684, 5.704], [7.371, 4.934, 5.457], [9.78, 4.975, 8.55], [0.327, 1.784, 11.428], [6.162, 5.963, 5.946], [6.855, 2.518, 6.308], [9.676, 9.382, 6.852], [8.59, 4.231, 7.725], [10.389, 1.69, 6.272], [6.112, 7.671, 9.451], [3.717, 4.89, 7.778], [0.492, 8.458, 6.607], [7.411, 4.663, 13.266], [9.399, 5.252, 10.097], [5.816, 2.442, 9.732], [2.538, 7.735, 13.007], [3.554, 8.317, 23.439], [1.647, 5.938, 15.965], [8.961, 7.774, 17.878], [8.429, 0.135, 17.426], [1.805, 1.916, 23.008], [1.806, 7.166, 23.006], [-0.038, 3.496, 17.757], [7.057, 5.876, 23.375], [3.323, 4.776, 15.817], [3.554, 4.502, 21.908], [5.305, 7.165, 23.007], [1.11, 0.581, 14.752], [8.61, 5.05, 17.55], [1.648, 4.812, 17.867], [7.12, 4.836, 19.806], [0.059, 9.752, 21.908], [0.11, 7.468, 15.887], [3.531, 4.631, 19.745], [0.053, 3.067, 23.432], [5.304, 8.632, 21.619], [1.818, 0.506, 19.298], [5.142, 0.541, 19.168], [5.293, 6.11, 19.361], [0.406, 8.356, 17.716], [6.91, 3.629, 18.049], [3.298, 1.434, 18.213], [0.056, 5.878, 23.375], [3.557, 0.627, 23.381], [1.806, 3.381, 21.617], [7.122, 8.842, 17.663], [2.4, 0.883, 16.217], [8.808, 8.636, 21.615], [1.808, 0.654, 21.427], [8.809, 5.907, 21.421], [8.805, 1.914, 23.001], [0.056, 8.319, 23.433], [8.975, 0.818, 19.335], [7.052, 3.065, 23.428], [5.302, 0.653, 21.421], [7.056, 0.626, 23.372], [8.863, 6.157, 19.296], [2.05, 6.167, 19.346], [5.305, 5.904, 21.423], [7.87, 3.083, 13.235], [5.304, 1.915, 23.002], [8.805, 3.384, 21.614], [8.811, 0.656, 21.419], [0.055, 4.501, 21.906], [1.808, 5.903, 21.423], [7.056, 9.749, 21.906], [10.515, -0.581, 19.665], [3.555, 3.068, 23.434], [3.706, 7.22, 19.455], [7.054, 4.501, 21.906], [3.555, 9.75, 21.912], [10.305, 4.663, 19.647], [7.148, -0.225, 19.707], [9.425, 2.193, 16.069], [5.552, 2.462, 18.88], [3.519, -0.474, 19.872], [1.808, 8.63, 21.615], [8.807, 7.168, 23.003], [6.823, 7.362, 19.059], [3.555, 5.876, 23.378], [0.056, 0.626, 23.378], [5.303, 3.382, 21.612], [0.277, 7.196, 19.403], [7.056, 8.317, 23.432], [1.505, 10.052, 17.49], [5.374, 4.948, 17.707], [4.079, 0.581, 15.346], [1.388, 8.809, 13.372], [0.102, 4.705, 15.802], [7.58, 0.326, 15.018], [9.809, 3.377, 14.322], [3.541, 3.623, 17.753], [6.1, 5.089, 14.037], [7.17, 2.183, 12.178], [5.197, 9.957, 14.022], [4.067, 5.022, 13.938], [0.412, 1.92, 19.004], [2.052, 7.245, 17.472], [6.024, 1.421, 12.891], [2.92, 0.483, 10.688], [6.908, 2.362, 16.498], [1.66, 2.645, 16.66], [5.472, 9.9, 17.63], [4.018, 8.23, 13.379], [8.226, 10.054, 13.908], [8.582, 2.62, 18.688], [8.696, 6.514, 15.863]]}, "run_times": ["melt and quench of 2 cells with the learned potential PET-MAD, 64 runs (163 atoms): 2,660 to 5,688 s each on 4 vCPUs (AMD EPYC, Intel Xeon).", "r²SCAN relaxation, 128 runs (163 atoms): 134 to 571 s each on 16 vCPUs (AMD EPYC, Intel Xeon).", "HSE06 single point, 4 runs (163 atoms): 427 to 854 s each on 16 vCPUs (AMD EPYC, Intel Xeon)."]}